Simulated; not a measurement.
{"step": "H2O* → OH* + H*", "covered_by": "acac*, 5 in the cell, or 3.1 a nm²", "abbreviations": {"acac": "acetylacetonate, C5H7O2"}, "face": "Ir(111)", "about": "Part of a network of reactions for the thermal atomic layer deposition of Ir on itself. The slab was cut from the crystal at rev-vdW-DF2's lattice (a = 3.859 Å), and is 11.1 Å thick, with its lowest 67% of atoms held. In rev-vdW-DF2's tests of this slab with Cl, CO and an adatom, a finer k-mesh than the energies' moved an energy of adsorption by up to 0.02 eV (1.0%), a wider cell (where the site was the same) by 0.05 eV (2.3%), and more held layers by 0.06 eV (2.9%), where the percentages are of those energies' mean size.", "method": "Plane-wave PAW DFT in our DFT code. rev-vdW-DF2 made the structures and vibrations, from starts that learned potentials proposed, and r²SCAN+rVV10, optB88-vdW and RPBE are single points on those structures. optB88-vdW is close kin to rev-vdW-DF2, so their agreement shows little. RPBE has no dispersion, so it binds large fragments too weakly, to the slab and to each other. A star marks what is adsorbed. Energies are electronic, with no zero-point energy unless they say so. PET-MAD ran with D3 dispersion. The slab is Ir150, with its lowest 100 atoms held, in a cell of 1.61 nm² by 30 Å, with a dipole correction. Its k-mesh is 2×2 shifted for structures and 3×3 shifted for energies, which are extrapolated from a Gaussian smearing of 0.2 eV. Each energy had a search for lower electronic states. rev-vdW-DF2's also tested for a magnet, and the other methods have spin only where it found one. In a bond or a structure the slab's atoms are marked (s) and the layer's (l), and z is from the slab's highest atom under the layer alone. Atoms count as bonded within 1.22 times the sum of their covalent radii plus 0.1 Å, and hollows of different stacking aren't told apart. Wavenumbers are with the slab held still, so by the reduced mass the stretch of a bond to one of its atoms is too low, by up to about half where that atom is much the lighter. The layer is held still too, so the stretch of a heavy atom's bond to one of its light atoms can be several times too low. The layer's copies are spectators, and whatever the equation names is added to them. Every structure has that same count, which stay whole on the slab but are arranged anew, and its energy is taken against the layer alone, as its own search arranged it, which needn't be the lowest way. What is added can squeeze the spectators into the rest of a small cell, which can cost more than on a wide face at this coverage. Only a metal atom that is added, bare or in a complex, may bond to spectators, and not if one of its ligands is their like. Any other bond to one counts as another species, and so as another step. Whether such a layer would form, or last at a process's temperature, isn't tested here. Each reactant and product is at its lowest found, in a cell of its own with the whole layer.", "the_layer_alone_in_rev-vdW-DF2": {"copies_by_their_bonds": {"C to 1 Ir; O to 1 Ir (×2)": 3, "C to 1 Ir (×2); O to 1 Ir (×2)": 2}}, "search": "The learned potential PET-MAD began 18 scans and 40 guesses with the bonds half made, tried tops in 96 further arrangements of the spectators, and refined the lowest. DFT tried 3 of its lowest paths, and a lower one may exist. Moves between sites, of the spectators too, are taken to be faster than the step.", "known_errors": ["Against 15 barriers of small molecules on Ru, Rh, Ir and NiAl, derived from measurements (three are those of functionals that match molecular beams, one of them RPBE), the mean absolute error was 0.41 eV (46% of the mean size) in rev-vdW-DF2, 0.50 (55%) in r²SCAN+rVV10, 0.35 (39%) in optB88-vdW and 0.16 (18%) in RPBE. On average rev-vdW-DF2 put the 7 from the gas 0.56 eV (77%) too low, the 5 splittings on the surface 0.29 eV (31%) too low and the 3 recombinations 0.28 eV (22%) too high. In rev-vdW-DF2, 29 differences between them of over 0.2 eV (0.87 on average) were 58% off, and 86% had the right sign. So rev-vdW-DF2 missed our pass mark (0.2 eV and 25%, with differences under 50% off and 85% right in sign). RPBE met it. Trends between faces are barely tested. No measured case had a halogen, a precursor or a large ligand, or was on Mo or a silicide.", "That check is of clean faces. Among spectators only two values were checked, water's binding among O on Ru and CO's barrier to burning among O on Rh (with 0.44 of a layer, against the measured 0.5), and the mean absolute error was 0.18 eV (20% of the mean size) in rev-vdW-DF2, 0.33 (37%) in r²SCAN+rVV10, 0.18 (21%) in optB88-vdW and 0.27 (30%) in RPBE. These are too few for a pass.", "A lower arrangement may exist. A fragment that is no step's reactant has seldom had such a start.", "Of 161 random states and tops on covered faces, a search twice as long from another seed found one lower by over 0.1 eV for 29 (18%), by 1.12 eV at most, and only a higher one for 25. It found one for 1 of the 2 that had none.", "In 14 random cases with no spin in the narrower cells, VASP's r²SCAN+rVV10 gave the saddles' heights over their two ends within 0.008 eV of this program's on average (1.0% of their mean size), and 0.04 eV at worst."], "outcome": "The top is a saddle that was converged on DFT's forces, with a negative curvature along its mode. DFT relaxations from its two sides gave the structures before and after it. Those could stop at 0.05 eV/Å, so either may be a shelf and no true minimum.", "top_above_the_reactants_eV": {"covered": {"rev-vdW-DF2": 1.02, "r²SCAN+rVV10": 1.07, "optB88-vdW": 0.96, "RPBE": 0.89, "range": "0.18 eV, 18% of their mean size (0.11 eV without RPBE)"}, "clean": {"rev-vdW-DF2": 0.79, "r²SCAN+rVV10": 0.86, "optB88-vdW": 0.81, "RPBE": 0.87}}, "top_above_the_free_molecule_eV": {"covered": {"rev-vdW-DF2": 0.04, "r²SCAN+rVV10": -0.13, "optB88-vdW": -0.04, "RPBE": 0.64, "range": "0.77 eV, 362% of their mean size (0.17 eV without RPBE)", "signs": "differ"}, "clean": {"rev-vdW-DF2": 0.26, "r²SCAN+rVV10": 0.16, "optB88-vdW": 0.28, "RPBE": 0.79}}, "top_above_the_products_eV": {"covered": {"rev-vdW-DF2": 0.17, "r²SCAN+rVV10": 0.23, "optB88-vdW": 0.11, "RPBE": -0.13, "range": "0.36 eV, 225% of their mean size (0.12 eV without RPBE)"}, "clean": {"rev-vdW-DF2": 0.56, "r²SCAN+rVV10": 0.68, "optB88-vdW": 0.57, "RPBE": 0.49}}, "reaction_energy_eV": {"covered": {"rev-vdW-DF2": 0.85, "r²SCAN+rVV10": 0.84, "optB88-vdW": 0.85, "RPBE": 1.02, "range": "0.18 eV, 20% of their mean size (0.01 eV without RPBE)", "signs": "agree"}, "clean": {"rev-vdW-DF2": 0.23, "r²SCAN+rVV10": 0.18, "optB88-vdW": 0.23, "RPBE": 0.38}}, "rise_of_the_top_from_the_clean_face_eV": {"rev-vdW-DF2": -0.22, "r²SCAN+rVV10": -0.29, "optB88-vdW": -0.32, "RPBE": -0.14, "range": "0.18 eV, 74% of their mean size (0.10 eV without RPBE)", "signs": "agree"}, "rates": {"about": "By transition-state theory, at kT/h over the highest in free energy of the top and the two sides, with no tunnelling, diffusion or count of equivalent paths. Where two fragments meet, a constant is per site, and is to be multiplied by both coverages. The adsorbate's atoms vibrate harmonically on a rigid slab, with imaginary modes and those under 50 cm⁻¹ raised to that, which understates the entropy of what is loosely bound. They leave out the layer's own vibrations and the entropy of its arrangements.", "°C": [200, 300, 400], "forward": {"rev-vdW-DF2_zero_point_change_to_the_top_eV": -0.2, "rev-vdW-DF2_prefactor_over_the_top_at_300_°C_per_s": "8.2e+12", "log10_rate_constant_per_s": {"rev-vdW-DF2": [4.1, 5.7, 6.8], "r²SCAN+rVV10": [3.6, 5.3, 6.5], "optB88-vdW": [4.7, 6.2, 7.3], "RPBE": [3.5, 5.3, 6.6], "range": [1.2, 0.9, 0.8], "range_without_RPBE": [1.1, 0.9, 0.8]}}, "backward": {"rev-vdW-DF2_zero_point_change_to_the_top_eV": -0.08, "rev-vdW-DF2_prefactor_over_the_top_at_300_°C_per_s": "6.5e+12", "log10_rate_constant_per_s": {"rev-vdW-DF2": [11.8, 12.0, 12.1], "r²SCAN+rVV10": [11.2, 11.5, 11.7], "optB88-vdW": [12.4, 12.5, 12.6], "RPBE": [13.0, 13.1, 13.1], "range": [1.8, 1.6, 1.4], "range_without_RPBE": [1.2, 1.0, 0.9]}}, "from_the_gas": {"about": "Of an ideal gas that is trapped at every collision, and then either leaves or takes this step, on 15 sites a nm². It assumes a free way to where the path begins, which may be a ready hole in the layer, so the real chance may be orders of magnitude lower.", "collisions_per_site_and_s_at_10_Pa": [19000.0, 17000.0, 16000.0], "log10_chance_per_collision_if_the_way_in_is_free": {"rev-vdW-DF2": [-2.9, -3.0, -3.0], "r²SCAN+rVV10": [-1.2, -1.5, -1.7], "optB88-vdW": [-2.1, -2.3, -2.4], "RPBE": [-11.3, -9.8, -8.7], "range": [10.1, 8.3, 7.0], "range_without_RPBE": [1.7, 1.5, 1.3]}}}, "in_rev-vdW-DF2": {"apart": {"H2O*": "O to 1 Ir", "H*": "H to 1 Ir", "OH*": "O to 1 Ir"}, "along_the_path": {"before": {"eV_against_the_top_on_the_structures_mesh": -0.58, "parting_O1–H3_Å": 0.98, "bonded": "O to 1 Ir"}, "top": {"eV_against_the_top_on_the_structures_mesh": 0.0, "parting_O1–H3_Å": 1.42, "bonded": "O to 1 Ir; H to 1 Ir"}, "after": {"eV_against_the_top_on_the_structures_mesh": -0.49, "parting_O1–H3_Å": 2.63, "bonded": "O to 1 Ir; H to 1 Ir"}}, "at_the_top": {"bonds_to_the_slab_Å": {"O1–Ir(s)": [2.13], "H3–Ir(s)": [1.77]}, "own_bonds_Å": {"O1–H2": 0.98}, "bader_charge_e": -0.22, "bader_charges_e": {"O1": -1.0, "H2": 0.57, "H3": 0.21}, "work_function_eV": {"the_layer_alone": 3.52, "with_it": 3.53}, "wavenumbers_cm-1": "1055i 228 282 395 473 924 960 1112 3464", "to_the_nearest_spectators_Å": ["H2–O(l) 1.82", "O1–H(l) 2.18", "H3–H(l) 2.47"], "structure_Å": "O1 0.00 0.00 1.95; H2 -0.03 0.93 2.26; H3 1.29 -0.01 1.37; Ir(s) -0.47 0.17 -0.12; Ir(s) 2.24 0.14 -0.13; O(l) 0.65 2.61 2.03; H(l) -1.59 -1.42 2.40; H(l) 2.19 -1.74 2.88"}}, "notes": ["Some of the clean face's values are from a cell of another width.", "Where a top lies below the reactants or the products, the barrier is only the rise to the higher of those."], "doubts": ["The barrier to getting through the layer from the gas has no estimate here, and may be what limits this step.", "Some of these results are doubtful; see the notes after them."], "notes_on_the_results": {"doubts": ["In rev-vdW-DF2 1 of 4 starts of OH* didn't stay as they were. The lowest of those bonded to a spectator, or changed or pushed off one, 0.08 eV below the given state, which may be short-lived."]}, "run_times": ["a search for a fragment's layers with the learned potential PET-MAD (276 atoms): 7,503 s on 16 vCPUs (AMD EPYC).", "anneals by molecular dynamics, and relaxations with a learned potential, and not DFT (220 atoms): 168 s on one shared H100.", "relaxations with a learned potential, and not DFT (220 atoms): 5 s on one shared H100.", "rev-vdW-DF2 relaxation of a slab in our DFT code, 5 runs (220 atoms): 433 to 1,259 s each on 16 vCPUs (AMD EPYC, Intel Xeon).", "a run of our DFT code that needed more memory (220 atoms): 724 s on 32 vCPUs (AMD EPYC).", "rev-vdW-DF2 single point on a slab in our DFT code, with a search for lower electronic states (220 atoms): 925 s on 60 vCPUs (Intel Xeon).", "a search for a fragment's poses with the learned potential PET-MAD (153 atoms): 241 s on 16 vCPUs (AMD EPYC).", "a search for a step's saddles with the learned potential PET-MAD, 2 runs (153 to 223 atoms): 1,297 to 4,201 s each on 16 vCPUs (AMD EPYC, Intel Xeon).", "a search for a fragment's poses among spectators with the learned potential PET-MAD (223 atoms): 1,067 s on 16 vCPUs (Intel Xeon).", "rev-vdW-DF2 search for a saddle and its ends in our DFT code, with the learned potential PET-MAD choosing the steps (223 atoms): 4,037 s on 16 vCPUs (Intel Xeon).", "rev-vdW-DF2 single point on a slab in our DFT code, with a search for lower electronic states, 3 runs (220 to 223 atoms): 749 to 3,268 s each on 32 vCPUs (AMD EPYC, Intel Xeon).", "r²SCAN+rVV10 single point on a slab in our DFT code, with a search for lower electronic states, 3 runs (220 to 223 atoms): 442 to 569 s each on 32 vCPUs (AMD EPYC).", "optB88-vdW single point on a slab in our DFT code, with a search for lower electronic states, 3 runs (220 to 223 atoms): 130 to 205 s each on 32 vCPUs (AMD EPYC, Intel Xeon).", "RPBE single point on a slab in our DFT code, with a search for lower electronic states, 3 runs (220 to 223 atoms): 119 to 162 s each on 32 vCPUs (AMD EPYC, Intel Xeon).", "rev-vdW-DF2 single point on a slab in our DFT code, with a search for lower electronic states, 2 runs (220 atoms): 114 to 176 s each on 16 vCPUs (AMD EPYC).", "rev-vdW-DF2 force constants of an adsorbate by finite differences in our DFT code (223 atoms): 1,101 s on 16 vCPUs (AMD EPYC)."]}